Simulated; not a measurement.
{"formula": "AlV4S8", "space_group": "F-43m", "property": "relaxed structure and ground state", "method": {"name": "B3LYP", "program": "dft", "in_general": "The crystal is relaxed with density functional theory in a plane-wave PAW code, using B3LYP, a hybrid functional that was fitted to molecules, with a fifth of exact exchange, with spin. DFT starts from a learned potential's guess (PET-MAD or PET-OMat) where that lies near the starting structure, and from the starting structure too where the guess goes far. A few collinear magnetic orders are tried wherever a moment survives, and the relaxation keeps the starting symmetry unless such an order lowers it. All this is at 0 K, for perfectly ordered crystals, without zero-point energy, spin–orbit coupling, a Hubbard U or long-range dispersion forces. Here r²SCAN relaxes each crystal first and searches its magnetic orders. B3LYP then relaxes it again on a coarser k-mesh, and its energy is corrected to the usual mesh by the change that r²SCAN shows between the two. In HSE06, where we tested it, that leaves an error of about 2 meV per atom in an insulator, and up to 20 in a metal. Where both functionals give a crystal no moments and a gap of over 0.15 eV, and r²SCAN shows that the coarser mesh displaces its structure, that is corrected in the same way."}, "caution": "Some of these results are doubtful; see the notes after them.", "structure": {"cell": {"a": 10.032}, "sites": [["Al", "4a", 0, 0, 0], ["V", "16e", 0.3866, 0.3866, 0.3866], ["S", "16e", 0.1322, 0.1322, 0.1322], ["S", "16e", 0.6211, 0.6211, 0.6211]], "relaxed_in": "B3LYP", "starting_structure": "a calculated one from the Materials Project", "before_relaxation": {"space_group": "F-43m", "cell": {"a": 9.713}, "sites": [["Al", "4a", 0, 0, 0], ["V", "16e", 0.3944, 0.3944, 0.3944], ["S", "16e", 0.1354, 0.1354, 0.1354], ["S", "16e", 0.6293, 0.6293, 0.6293]]}}, "values": {"volume_Å3_per_atom": 19.42, "density_g_per_cm3": 3.21, "band_gap_eV": 1.65, "magnetic_order": "ferromagnetic", "net_spin_moment_μB_per_formula_unit": 7.0, "largest_atomic_spin_moment_μB": 1.68}, "notes_on_the_results": {"notes": ["Relaxed AlV₄S₈: space group F-43m, 13 atoms in the primitive cell, 19.42 Å³ per atom, 3.21 g/cm³", "Neighbours: Al has 4 S at 2.30 Å [AlS₄ tetrahedron]. V has 6 S (3 at 2.35 and 3 at 2.57 Å) [VS₆ octahedron, angles 81 to 94°]. S1 has 1 Al at 2.30 Å and 3 V at 2.57 Å. S2 has 3 V at 2.35 Å. The shortest V–V distance is 3.22 Å.", "Formation energy: −1.303 eV per atom, from fcc Al (space group Fm-3m), bcc V (space group Im-3m) and orthorhombic S₈ (space group Fddd).", "Magnetism: ferromagnetic, with a net moment of 7.00 μB per formula unit (μ₀M = 0.323 T). The moments within atomic spheres, whose radii are about 0.4 of each atom's shortest bond and so grow with it, are V 1.68, 1.54 and 1.51; S1 −0.04; S2 −0.10 μB. r²SCAN's lowest order has no gap, so the orders were also searched in r²SCAN with a U, and its best with opposed spins was then relaxed in B3LYP too. In B3LYP that lies 1.6 meV per V above parallel spins. In r²SCAN itself, the best order with opposed spins lies 12.6 meV per V above parallel spins. The parallel state has little or no gap there.", "This order strains the crystal by up to 0.6% and shifts atoms by up to 0.08 Å, which is averaged out in the structure above. Before that averaging, 1/4 of V has 6 S at 2.33 to 2.58 Å, 1/4 has 6 S at 2.31 to 2.60 Å and half has 6 S at 2.35 to 2.56 Å.", "r²SCAN had relaxed the crystal to 17.56 Å³ per atom.", "Band gap (B3LYP): 1.65 eV on the run's own k-mesh. The search for edges between its points didn't find this state of the orbitals again, so the gap may be smaller."], "on_the_method": {"caveats": ["The search for edges between its points didn't find this state of the orbitals again, so the gap may be smaller."]}}, "run_times": {"this_calculation": ["r²SCAN single point, 10 runs: from 7 s (13 atoms, 5×5×5 k-mesh, light settings) to 26 s (13 atoms, 432 k-points, spin-polarised) on 4 vCPUs (AMD EPYC), summing to 2.8 min.", "r²SCAN single point, 9 runs (26 atoms, spin-polarised): from 12 s (108 k-points, light settings) to 76 s (200 k-points) on 16 vCPUs (AMD EPYC), summing to 4.3 min.", "r²SCAN relaxation, 3 runs (spin-polarised): from 8 s (13 atoms, 6×6×6 k-mesh, 6 steps) to 71 s (26 atoms, 96 k-points, 10 steps) on 16 vCPUs (AMD EPYC), summing to 93 s.", "r²SCAN single point (13 atoms, 5×5×5 k-mesh, spin-polarised, light settings): 33 s on 4 vCPUs (AMD EPYC).", "r²SCAN+U single point, 4 runs: from 11 s (13 atoms, 4×4×4 k-mesh, light settings) to 5.0 min (26 atoms, 32 k-points, spin-polarised, light settings) on 4 vCPUs, summing to 6.7 min.", "r²SCAN+U single point (26 atoms, 32 k-points, spin-polarised, light settings): 16 s on 16 vCPUs (AMD EPYC).", "r²SCAN+U search for the lowest filling of the orbitals, 2 runs (13 atoms, 16 k-points, spin-polarised, light settings): 9 s to 1.8 min each on 4 vCPUs.", "r²SCAN+U single point, 10 runs (spin-polarised): from 8 s (13 atoms, 3×3×3 k-mesh, light settings) to 1.8 min (26 atoms, 32 k-points, light settings) on 4 vCPUs, summing to 8.2 min.", "r²SCAN+U single point (26 atoms, 108 k-points, spin-polarised): 49 s on 16 vCPUs (AMD EPYC).", "B3LYP single point, 4 runs (spin-polarised): from 29 s (13 atoms, 3×3×3 k-mesh) to 2.3 min (26 atoms, 32 k-points) on 16 vCPUs, summing to 5.4 min.", "B3LYP single point (26 atoms, 32 k-points, spin-polarised): 2.1 min on 32 vCPUs (AMD EPYC).", "PBEsol+U single point, 6 runs (spin-polarised): from 9 s (13 atoms, 16 k-points) to 36 s (26 atoms, 8 k-points) on 4 vCPUs, summing to 2.0 min.", "PBEsol+U search for the lowest filling of the orbitals, 4 runs (spin-polarised, light settings): from 60 s (13 atoms, 16 k-points) to 6.6 min (26 atoms, 8 k-points) on 4 vCPUs, summing to 14 min.", "PBEsol+U single point, 16 runs (spin-polarised): from 7 s to 31 s (both of those: 13 atoms, 16 k-points) on 4 vCPUs, summing to 4.0 min.", "B3LYP single point, 3 runs (spin-polarised): from 62 s (13 atoms, 4×4×4 k-mesh) to 25 min (26 atoms, 32 k-points) on 16 vCPUs, summing to 49 min.", "B3LYP single point (26 atoms, 32 k-points, spin-polarised): 10 min on 32 vCPUs (AMD EPYC).", "B3LYP relaxation (26 atoms, 32 k-points, spin-polarised, 19 steps): 2.4 h on 32 vCPUs (AMD EPYC).", "B3LYP relaxation, 2 runs (spin-polarised, 6 steps): 1.8 min (13 atoms, 4×4×4 k-mesh) and 10 min (26 atoms, 32 k-points) on 16 vCPUs.", "B3LYP relaxation (26 atoms, 32 k-points, spin-polarised, 13 steps): 20 min on 32 vCPUs (AMD EPYC).", "r²SCAN single point with band energies, 2 runs (13 atoms, 144 k-points, spin-polarised): 18 s (bands at 95 k-points) and 22 s (bands at 30 k-points) on 16 vCPUs.", "B3LYP single point with band energies, 2 runs (13 atoms, 3×3×3 k-mesh, bands at 2 k-points, spin-polarised): 41 to 68 s each on 16 vCPUs.", "Together these used 117 vCPU-hours."]}}